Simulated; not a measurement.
{"property": "how strain changes a hop's barrier", "host": "monoclinic HfO2", "formula": "HfO2", "defect": "an interstitial Zr", "symbol": "Zr_i", "method": "Plane-wave PAW DFT, in a supercell of 144 sites with one k-point away from Γ, Gaussian smearing of 0.01 eV and no symmetry, at 0 K and without vibrations, dispersion or spin–orbit coupling. The starts are the lowest form and the highest saddle of the lowest path for long-range travel that a search with elastic bands had found in r²SCAN, without strain and with an older build. r²SCAN relaxed the atoms to 0.005 eV/Å without strain, and to 0.01 at each strain of the series. The saddle, to twice those forces, came from a minimum-mode search that tested its curvature and order once but not its ends, and was mostly followed by relaxations across that mode and our own Newton steps along it. HSE06 and PBEsol each moved the atoms again, without strain. Each method has its own lattice and elastic constants, and its cutoff's middle is 570 eV in r²SCAN, 510 eV in HSE06 and 510 eV in PBEsol. Each relaxed cell was searched for lower electronic states. A strained one starts from the unstrained structure and magnetic order, so another form may come lower under strain. Dipoles come from the stress less the perfect supercell's, averaged over the defect's own symmetry. Charged formation energies have Kumagai and Oba's correction, with r²SCAN's static permittivity and its slope in the strain. Their dipoles take the band edge's own slope, in place of the program's estimated offset. A barrier is a plain difference of energies.", "known_error": "This kind missed its check against measurements. The main methods missed five measured migration volumes, all small, by 93% of their mean size on average. Only one was in a host with a gap, germanium, where r²SCAN has the right sign but over twice the size. No saddle's anisotropy was checked. A migration volume can depend on the supercell's size, mostly in oxides and Ge. In r²SCAN a larger supercell changed 13 of 77 migration volumes by over 10% and 0.5 Å³, with a median of 19% among those. Ten of them were among the 32 in oxides, and two among the five in Ge.", "definitions": "Strain and stress are positive in tension. The conventional cell's a lies along x and its b in the plane of x and y, and tensors are listed as xx, yy, zz, yz, xz and xy. The elastic dipole is minus the formation energy's slope in the strain, with the atoms' chemical potentials fixed. The relaxation volume is that energy's slope in the pressure, where 1 Å³ is 6.24 meV/GPa. It's the crystal's change of volume at a fixed number of sites. An atom's listed neighbours are only its nearest, and may leave out bonds that are over about a tenth longer. A charged defect's values depend on where its electrons go, and have the Fermi level tied to the valence band's top unless they name the conduction band. Where a strain splits either edge, dipoles and slopes take its mean. The barrier is the saddle's energy over the lowest form's, which needn't lie beside it, and leaves out the defect's formation. The migration dipole is the saddle's less the mean over the lowest form's orientations, and a positive migration volume means that pressure raises the barrier. Under biaxial strain the crystal is a film on the named plane with a free face, and under uniaxial stress a bar along the named direction with free sides, both by linear elasticity.", "notes": ["Another saddle on the path lay within 0.15 eV of this one, and could become the highest under strain.", "This charge needn't be the stable one at a given Fermi level.", "The series changes the barrier by more than the margin at which the search met another form and another path's top. No such rival was strained, so at the larger strains this needn't be the barrier to travel.", "Without strain, one such path runs only along one line, or any equivalent one, and the search found none as low that spreads further."], "host_crystal": {"space_group": "P2_1/c", "a_b_c_Å": {"r²SCAN": [5.113, 5.182, 5.295], "HSE06": [5.127, 5.174, 5.302], "PBEsol": [5.096, 5.177, 5.271]}, "β_in_r²SCAN_degrees": 99.5, "volume_per_atom_Å3": {"r²SCAN": 11.53, "HSE06": 11.56, "PBEsol": 11.43}, "bulk_modulus_GPa": {"r²SCAN": 195, "HSE06": 209, "PBEsol": 185}, "elastic_constants_in_r²SCAN_GPa": {"C11": 346, "C12": 180, "C13": 97, "C15": 48, "C22": 431, "C23": 173, "C25": -9, "C33": 280, "C35": 8, "C44": 96, "C46": -11, "C55": 100, "C66": 142}, "band_gap_eV": {"r²SCAN": 4.59, "HSE06": 5.72, "PBEsol": 3.97}, "gap_under_pressure_meV_per_GPa": {"r²SCAN": 5.4, "HSE06": 0.4, "PBEsol": 9.3}}, "lowest_form": {"charge": 2, "net_spin_μB": 0, "structure_in_r²SCAN": {"point_group_within_0.1_Å": "-1", "in_words": "One Zr lies between the sites, with 4 O at 2.06 to 2.12 Å, 2 O at 2.46 Å and 2 Hf at 2.59 Å. The host's other largest moves are Hf by 0.33 Å and Hf by 0.33 Å.", "nearest_atoms_Å": ["Zr 0.00 0.00 0.00", "O -0.06 0.92 -1.84", "O 0.06 -0.92 1.84", "O -0.56 1.83 0.92", "O 0.56 -1.83 -0.92", "O -2.15 -1.20 0.10", "O 2.15 1.20 -0.10", "Hf -1.89 0.24 1.76", "Hf 1.89 -0.24 -1.76"]}, "Bader_charges_and_volumes_in_r²SCAN": "Zr +1.88 e and 11.1 Å³; the perfect host's Hf +2.73 e and 9.8 Å³; the perfect host's O -1.36 e and 12.4 Å³", "elastic_dipole_eV": {"r²SCAN": [4.2, 27.4, 18.6, -2.6, -1.9, -8.0], "HSE06": [4.5, 27.0, 20.0, -2.3, -2.4, -8.1], "PBEsol": [2.3, 24.9, 16.9, -2.7, -1.8, -8.1]}, "relaxation_volume_Å3": {"r²SCAN": 11.2, "HSE06": 11.5, "PBEsol": 10.1}, "relaxation_volume_with_the_Fermi_level_at_the_conduction_band_Å3": {"r²SCAN": 12.9, "HSE06": 11.7, "PBEsol": 13.1}}, "saddle": {"charge": 2, "net_spin_μB": 0, "structure_in_r²SCAN": {"point_group_within_0.1_Å": "1", "in_words": "One Zr lies between the sites, with 5 O at 1.98 to 2.23 Å, 1 O at 2.63 Å and 2 Hf at 2.78 to 2.85 Å. One Hf lies between the sites, with 2 O at 1.93 to 1.98 Å, 3 O at 2.16 to 2.23 Å, 1 O at 2.56 Å and 1 Zr at 2.78 Å. A site of Hf, which in the perfect crystal has 7 neighbours at a mean 2.15 Å, is empty, with 6 O at 2.14 to 2.37 Å and 1 O at 2.59 Å from its middle. The host's other largest moves are O by 0.43 Å.", "nearest_atoms_Å": ["Hf -1.19 0.17 0.74", "Zr 1.38 -0.06 -0.29", "O -2.00 1.07 -0.76", "O 1.68 -1.46 -1.65", "O -1.34 -1.75 0.27", "O 0.91 -1.15 1.36", "O 1.03 1.43 -1.77", "O 3.17 1.02 -0.74", "O 0.50 1.47 1.06", "O -0.88 -0.77 -2.45", "O -1.70 -0.66 2.74", "O -2.23 1.81 1.84", "O 3.53 -1.46 0.30", "Hf 2.07 2.69 0.02"]}, "Bader_charges_and_volumes_in_r²SCAN": "Zr +2.10 e and 11.2 Å³; Hf +2.12 e and 11.7 Å³", "elastic_dipole_eV": {"r²SCAN": [14.8, 41.2, 34.7, -0.8, 0.3, 0.5], "HSE06": [15.1, 40.9, 36.1, -0.3, -0.1, 0.6], "PBEsol": [12.8, 38.4, 31.7, -1.0, 0.1, 0.3]}, "relaxation_volume_Å3": {"r²SCAN": 22.0, "HSE06": 21.7, "PBEsol": 20.8}, "relaxation_volume_with_the_Fermi_level_at_the_conduction_band_Å3": {"r²SCAN": 23.7, "HSE06": 21.8, "PBEsol": 23.8}}, "hop": {"largest_moves_between_its_ends": "Zr by (-1.8, -0.2, -0.7) Å", "barrier_eV": {"r²SCAN": 2.37, "HSE06": 2.38, "PBEsol": 2.23}, "migration_dipole_eV": {"r²SCAN": [10.6, 13.8, 16.1, -0.8, 2.3, 0.5], "HSE06": [10.6, 14.0, 16.2, -0.3, 2.3, 0.6], "PBEsol": [10.5, 13.5, 14.8, -1.0, 1.9, 0.3]}, "migration_volume_Å3": {"r²SCAN": 10.8, "HSE06": 10.2, "PBEsol": 10.7}, "slopes_of_the_barrier": {"meV_per_%_of_biaxial_strain": {"(0 0 1)": {"r²SCAN": -83, "HSE06": -89, "PBEsol": -96}}, "meV_per_%_of_strain_under_uniaxial_stress": {"[1 0 0]": {"r²SCAN": -26, "HSE06": -21, "PBEsol": -28}}}, "classical_rates_with_an_assumed_prefactor_of_1e13_per_s": {"at_400_°C": {"log10_of_hops_per_s": {"r²SCAN": -4.8, "HSE06": -4.8, "PBEsol": -3.7}, "factor_at_1_GPa_of_pressure": {"r²SCAN": 0.31, "HSE06": 0.33, "PBEsol": 0.32}, "range_of_the_methods_in_decades": 1.2}, "at_1000_°C": {"log10_of_hops_per_s": {"r²SCAN": 3.6, "HSE06": 3.6, "PBEsol": 4.2}, "factor_at_1_GPa_of_pressure": {"r²SCAN": 0.54, "HSE06": 0.56, "PBEsol": 0.54}, "range_of_the_methods_in_decades": 0.6}}}, "agreement_of_the_methods": "Each of the defect's volumes and slopes has 3 methods. Of the 7 that aren't close to zero, they agree on every sign, and their range is a median 11% of the largest size.", "series_in_r²SCAN": {"hydrostatic_pressure": {"volume_change_%": [-1.5, 0.0, 1.5], "pressure_GPa": [2.81, 0.0, -3.03], "lowest_form": {"mean_distance_from_Zr_to_its_4_nearest_O_Å": [2.086, 2.089, 2.092]}, "saddle": {"mean_distance_from_Zr_to_its_4_nearest_O_Å": [2.06, 2.07, 2.079]}, "barrier_eV": [2.572, 2.371, 2.178]}, "biaxial_strain_on_(0 0 1)": {"strain_%": [-2.0, -1.0, 0.0, 1.0, 2.0], "stress_GPa": [-8.93, -4.41, 0.0, 4.25, 8.31], "volume_change_per_unit_strain": 1.05, "lowest_form": {"mean_distance_from_Zr_to_its_4_nearest_O_Å": [2.095, 2.092, 2.089, 2.086, 2.085]}, "saddle": {"mean_distance_from_Zr_to_its_4_nearest_O_Å": [2.091, 2.078, 2.07, 2.067, 2.066]}, "barrier_eV": [2.506, 2.45, 2.371, 2.286, 2.199]}, "uniaxial_stress_along_[1 0 0]": {"strain_%": [-1.0, 0.0, 1.0], "stress_GPa": [-2.36, 0.0, 2.48], "volume_change_per_unit_strain": 0.52, "lowest_form": {"mean_distance_from_Zr_to_its_4_nearest_O_Å": [2.092, 2.089, 2.086]}, "saddle": {"mean_distance_from_Zr_to_its_4_nearest_O_Å": [2.068, 2.07, 2.072]}, "barrier_eV": [2.399, 2.371, 2.348]}}, "run_times": ["r²SCAN relaxation and search for lower states of the perfect supercell, in the DFT code (144 atoms): 178 s on 16 vCPUs (AMD EPYC).", "r²SCAN relaxation and search for lower states, in the DFT code (145 atoms): 468 s on 16 vCPUs (AMD EPYC).", "r²SCAN relaxations and searches for lower states under strain of the perfect supercell, in the DFT code, 3 runs (144 atoms): 237 to 475 s each on 16 vCPUs (AMD EPYC).", "r²SCAN relaxations and searches for lower states under strain, in the DFT code (145 atoms): 7,530 s on 16 vCPUs (Intel Xeon).", "r²SCAN saddle search and search for lower states, in the DFT code (145 atoms): 1,781 s on 16 vCPUs (Intel Xeon).", "r²SCAN saddle searches and searches for lower states under strain, in the DFT code (145 atoms): 4,175 s on 16 vCPUs (Intel Xeon).", "HSE06 relaxation and search for lower states of the perfect supercell, in the DFT code (144 atoms): 42 s on one H200.", "HSE06 relaxation and search for lower states, in the DFT code (145 atoms): 82 s on one H200.", "HSE06 saddle search and search for lower states, in the DFT code (145 atoms): 71 s on one H200.", "PBEsol relaxation and search for lower states of the perfect supercell, in the DFT code (144 atoms): 105 s on 8 vCPUs (AMD EPYC).", "PBEsol relaxation and search for lower states, in the DFT code (145 atoms): 523 s on 8 vCPUs (Intel Xeon).", "PBEsol saddle search and search for lower states, in the DFT code (145 atoms): 568 s on 8 vCPUs (AMD EPYC)."]}